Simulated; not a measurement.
{"formula": "GeClF", "space_group": "P1", "property": "Bader charges", "method": {"name": "r²SCAN+rVV10, with Bader's analysis of the density", "program": "our DFT code", "known_error": "In our tests on over 100 crystals, our DFT code's and VASP's mean charges of an element differed by 0.01 e in the median, and by about 0.3 e at most, in perchlorates, where our DFT code's match a calculation with all the electrons."}, "notes": ["Sites are numbered by element in the order of the structure's list, and are given only where an element's atoms differ by 0.05 e or more.", "A Bader charge is not an oxidation state: in a salt it's usually smaller, and in an alloy it also counts how the atoms share the space.", "Our own script averages the atoms' charges, and gives any maximum of the density on a bond between two like atoms of a non-metal or metalloid to those atoms.", "The remaining notes are on the crystal's structure and ground state.", "The gap of a halide in r²SCAN+rVV10 is typically 25 to 35% too narrow, by our tests."], "caution": "The crystal's structure or ground state is in some doubt; see the notes after the results.", "values": {"mean_charges_e": {"Ge": 1.37, "Cl": -0.6, "F": -0.76}, "charges_of_unlike_sites_e": {"Ge1": 1.32, "Ge2": 1.42}, "mean_basin_volumes_Å3": {"Ge": 19.3, "Cl": 30.6, "F": 14.4}}, "structure": {"cell": {"a": 4.489, "b": 5.408, "c": 5.869, "alpha": 80.05, "beta": 87.55, "gamma": 66.63}, "sites": [["Ge", "1a", 0, 0, 0], ["Ge", "1a", 0.4469, 0.253, 0.5125], ["Cl", "1a", 0.2869, 0.5602, -0.0482], ["Cl", "1a", 0.6979, 0.8428, 0.3338], ["F", "1a", 0.1023, 0.1573, 0.5894], ["F", "1a", 0.6467, 0.0129, 0.8075]], "relaxed_in": "r²SCAN+rVV10", "starting_structure": "a calculated one from the Alexandria database"}, "ground_state": {"method": "r²SCAN+rVV10", "program": "our DFT code", "energy_above_hull_meV_per_atom": 33, "magnetic_order": "none"}, "notes_on_the_results": {"notes": ["The remaining notes are on the crystal's structure and ground state.", "The crystal's relaxation moved far from the starting structure."]}, "run_times": {"this_property": ["Our DFT code, r²SCAN+rVV10 single point with Bader charges (6 atoms, 336 k-points): 6 s on 16 vCPUs (AMD EPYC)."]}}